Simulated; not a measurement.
{"formula": "Li4PdPuO6", "space_group": "C2", "property": "magnetic ground state among collinear orders", "method": {"name": "r²SCAN+U (U = 1 eV on Pu)", "program": "dft", "known_error": "Our tests don't give its error for the magnetic order of a compound of Np or Pu, and it can choose the wrong order, or give one to a crystal that really has none."}, "notes": ["The moments are spins alone, and a site's is that within a sphere whose radius is about 0.4 of its atom's shortest bond.", "A label such as O1 counts that element's sites, in the structure's order.", "The values with spin–orbit coupling rest on a further run, with no atom moved and the spins started along c. All the others leave it out. A small change in an actinide's spin doesn't show that the coupling matters little.", "The moments on plutonium are the spins alone, without the orbital moment, which opposes the spin and is usually as large or larger. The real moments on plutonium, and their order, may be quite different, or they may vanish.", "With spin–orbit coupling a gap in r²SCAN+U is usually too narrow, so it needn't be nearer the real one than the gap without."], "caution": "Some of these results are doubtful; see the notes after them.", "values": {"magnetic_order": "antiferromagnetic", "kind_of_order_is_decided_in_this_method": true, "net_moment_μB_per_formula_unit": 0.0, "site_moments_μB": {"Pu": [3.53, -3.53], "O1": [0.05, -0.05], "O3": [0.05, -0.05]}, "with_spin_orbit": {"sizes_of_spin_moments_μB": {"Pu": 3.33}}, "without_it_on_the_same_k_points": {"sizes_of_spin_moments_μB": {"Pu": 3.53}}, "list_of_orders": [{"order": "the ground state's order (spins opposed in none of the Pu–Pu pairs at 5.22 Å, none at 5.26 Å and all at 5.36 Å)", "energy_meV_per_magnetic_atom": -3.4}, {"order": "spins opposed in all of the Pu–Pu pairs at 5.22 Å, none at 5.26 Å and all at 5.36 Å", "energy_meV_per_magnetic_atom": -3.4}, {"order": "spins opposed in none of the Pu–Pu pairs at 5.22 Å, all at 5.26 Å and half at 5.36 Å", "energy_meV_per_magnetic_atom": -3.1}, {"order": "spins opposed in all of the Pu–Pu pairs at 5.22 Å, all at 5.26 Å and half at 5.36 Å", "energy_meV_per_magnetic_atom": -2.5}, {"order": "parallel spins", "energy_meV_per_magnetic_atom": 0}]}, "structure": {"cell": {"a": 5.259, "b": 9.343, "c": 5.217, "beta": 106.93}, "sites": [["Li", "2a", 0, 0, 0], ["Li", "2a", 0, 0.2808, 0], ["Li", "2a", 0, 0.6016, 0], ["Li", "2b", 0, 0.4662, 0.5], ["Pd", "2b", 0, 0.1321, 0.5], ["Pu", "2b", 0, 0.8005, 0.5], ["O", "4c", 0.2184, 0.2876, 0.7389], ["O", "4c", 0.2419, 0.1308, 0.2585], ["O", "4c", 0.2301, 0.9789, 0.741]], "relaxed_in": "r²SCAN+U (U = 1 eV on Pu)", "starting_structure": "a calculated one from the Open Quantum Materials Database"}, "ground_state": {"method": "r²SCAN+U", "program": "dft", "energy_above_hull_meV_per_atom": 60}, "notes_on_the_results": {"notes": ["By their coarse meshes of k-points, the list's energies can be several meV off.", "Spins are parallel out to 5.26 Å, and opposed in all of the Pu–Pu pairs at 5.36 Å and in none at 6.24 Å. The spins form alternating (010) layers, 4.7 Å apart.", "This is the lowest state found from six collinear starts. The list's distances and energies, per Pu, are from rougher runs with fewer k-points, on the structure relaxed from parallel spins. With the full k-points, and relaxed only where that promised a gain, this state lies 2.9 meV per Pu below parallel spins. Relaxing this order promised next to no gain, so its structure is the one to which the parallel start relaxed. The list leaves out further states, from 0.0 up.", "The electrons with a U may settle in several states, and this is the lowest that a search found in this cell."]}}